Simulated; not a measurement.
{"formula": "K4AuICl2", "space_group": "P2/m", "property": "Mössbauer parameters", "of": {"nucleus": "197Au"}, "method": {"name": "r²SCAN+rVV10", "program": "dft", "known_error": "Those of linear gold(I) were 11 to 38% too small, and those of square-planar gold(III) up to 1.9 mm/s off, most of all where the measured one is near zero."}, "notes": ["Spin–orbit coupling is left out, which can move the gradients at and beside Au and I. In our tests it moved some heavy elements' by next to nothing, and Bi's in Bi₂Se₃ by over half.", "The line was fitted to shifts from −1.47 to +2.45 mm/s, so one outside that range may be further off.", "The remaining notes are on the crystal's structure and ground state.", "In our tests on compounds of Rh, Ir, Pd, Pt or Au with oxygen or a halogen, the gap in r²SCAN+rVV10 was typically 30 to 50% narrower than HSE06's, which may itself be too wide.", "With spin–orbit coupling a gap in r²SCAN+rVV10 is usually too narrow, so it needn't be nearer the real one than the gap without."], "values": {"sites": {"Au": {"isomer_shift_mm_per_s": null, "quadrupole_splitting_mm_per_s": 0.44, "Vzz_1e21_V_per_m2": 4.13, "asymmetry": 0.3, "Vzz_axis": "at 53° to its shortest bond (to K)"}}}, "structure": {"cell": {"a": 7.924, "b": 4.581, "c": 8.078, "beta": 109.14}, "sites": [["K", "2m", 0.2351, 0, 0.7235], ["K", "2n", 0.2511, 0.5, 0.2713], ["Au", "1a", 0, 0, 0], ["I", "1e", 0.5, 0.5, 0], ["Cl", "1f", 0, 0.5, 0.5], ["Cl", "1g", 0.5, 0, 0.5]], "relaxed_in": "r²SCAN+rVV10", "starting_structure": "a calculated one from the Alexandria database"}, "ground_state": {"method": "r²SCAN+rVV10", "program": "dft", "energy_above_hull_meV_per_atom": 51, "magnetic_order": "none"}, "notes_on_the_results": {"notes": ["The parameters are for atoms at rest. Velocities are for the γ ray of 77.3 keV. The splitting has the sign of eQVzz, for the ground level's tabulated quadrupole moment Q of +547 mb (Stone, IAEA, INDC(NDS)-0833, 2021).", "At Au the isomer shift comes out as +8.53 mm/s.", "By Löwdin's projections in the DFT code, Au's d orbitals hold 9.96 electrons, and dxy + dx²−y² − (dxz + dyz)/2 − dz² is 0.00, with z along the axis of Vzz. These counts move charge from anions to cations, so they compare only between sites with like neighbours, and to about 0.03 electron. A positive imbalance makes Vzz more positive, but uneven p orbitals, which aren't counted, often outweigh it.", "The isomer shift is against a source in Pt, from the density at the nucleus by a straight line that is fitted to the measured shifts of 12 sites. It misses those by nearly a fifth of their range, so the shift isn't given as a value."]}, "run_times": {"this_property": ["r²SCAN+rVV10 single point with electric field gradients (8 atoms, 128 k-points): 12 s on 4 vCPUs (Intel Xeon).", "r²SCAN+rVV10 single point (8 atoms, 128 k-points): 49 s on 4 vCPUs (Intel Xeon).", "Together these used 4.1 vCPU-minutes."]}}